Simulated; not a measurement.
{"formula": "RbKSrH4", "space_group": "I4mm", "property": "spin–orbit splittings at the band edges", "method": {"name": "r²SCAN with spin–orbit coupling", "program": "dft", "known_error": "In our tests on 11 semiconductors with no atom heavier than tellurium, r²SCAN's split-off energies were typically 5% under the measured ones (in Carrier and Wei, arXiv:cond-mat/0403409), while its gaps are usually too narrow, and its spin splittings have had only one test against measurement (Sakano et al., arXiv:1205.3005)."}, "notes": ["The bands, and so the gap, were made self-consistent with spin–orbit coupling, with no atom moved.", "Coordinates of k are in the reciprocal axes of the conventional cell.", "The remaining notes are on the crystal's structure and ground state.", "The gap in r²SCAN+rVV10 is typically 20 to 30% too narrow, by our tests."], "values": {"r²SCAN_gap_without_the_coupling_eV": 3.46, "r²SCAN_gap_with_the_coupling_eV": 3.46, "valence_top_at": "near k = (0.35, 0.13, 0.01)", "conduction_bottom_at": "zone-boundary point k = (0.5, 0.5, 0)", "valence_spin_splitting_meV": 5, "conduction_spin_splitting_meV": 0, "conduction_spin_splitting_coefficient_α_eV_Å": "under 0.05"}, "structure": {"cell": {"a": 4.688, "c": 14.679}, "sites": [["Rb", "2a", 0, 0, 0], ["K", "2a", 0, 0, 0.298], ["Sr", "2a", 0, 0, 0.6489], ["H", "2a", 0, 0, 0.4804], ["H", "2a", 0, 0, 0.8143], ["H", "4b", 0, 0.5, 0.1519]], "relaxed_in": "r²SCAN+rVV10", "starting_structure": "a calculated one from the Alexandria database"}, "ground_state": {"method": "r²SCAN+rVV10", "program": "dft", "energy_above_hull_meV_per_atom": 78, "magnetic_order": "none"}, "notes_on_the_results": {"notes": ["Without the coupling, neither edge is a threefold level that lies clear of the other bands, so no split-off energy is given.", "Spins at the valence edge: the band's two branches lie 4.5 meV apart. The edge is a valley away from the k-points at which time reversal makes them meet, so it has no linear coefficient.", "Spins at the conduction edge: the band's two branches lie within 1 meV of each other. Near the zone-boundary point k = (0.5, 0.5, 0) they have no splitting that is linear in k, or one with a coefficient under 0.05 eV Å. The fit gives about 0.016, which is too small to be resolved here."]}, "run_times": {"this_property": ["r²SCAN single point, 2 runs (7 atoms): 5 s (75 k-points) and 12 s (243 k-points) on 4 vCPUs (Intel Xeon).", "r²SCAN single point with band energies, 2 runs (7 atoms, 75 k-points): 11 s (bands at 56 k-points) and 13 s (bands at 36 k-points) on 4 vCPUs (Intel Xeon).", "r²SCAN+SOC single point with band energies (7 atoms, 75 k-points, with a search for the band edges over many further k-points): 34 s on 16 vCPUs (Intel Xeon).", "Together these used 12 vCPU-minutes."]}}